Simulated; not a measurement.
{"formula": "TiSnO4", "space_group": "Cm", "property": "pair of antisites", "of": {"defect": "Sn and Ti on each other's sites", "charge": 0}, "method": {"name": "r²SCAN supercell, relaxed in a fixed cell", "program": "dft", "known_error": "It wasn't checked against measurement; in our tests larger cells changed it by up to 0.52 eV, and may change it by more where the two atoms aren't neighbours or leave their sites."}, "notes": ["Two nearby atoms of unlike elements, from among Sn and Ti, were exchanged in a supercell of 108 atoms that repeats every 10.5 Å, and all atoms were relaxed in the fixed cell.", "Only the neutral defect was calculated, though in a crystal with a gap a charged one may cost less.", "An element's sites are numbered in the order in which the structure lists them.", "The values leave out spin–orbit coupling.", "The remaining notes are on the crystal's structure and ground state.", "The gap in r²SCAN is typically 20 to 30% too narrow, by our tests."], "values": {"energy_to_exchange_two_nearby_atoms_eV": -0.13}, "structure": {"cell": {"a": 9.078, "b": 6.603, "c": 7.346, "beta": 112.33}, "sites": [["Ti", "2a", 0, 0, 0], ["Ti", "2a", 0.02, 0, 0.5073], ["Ti", "2a", 0.3414, 0, 0.8175], ["Sn", "2a", 0.343, 0, 0.317], ["Sn", "2a", 0.6761, 0, 0.1499], ["Sn", "2a", 0.6811, 0, 0.6532], ["O", "2a", 0.1153, 0, 0.7772], ["O", "2a", 0.2446, 0, 0.5303], ["O", "2a", 0.4383, 0, 0.1052], ["O", "2a", 0.5667, 0, 0.8463], ["O", "2a", 0.7909, 0, 0.4534], ["O", "2a", 0.9136, 0, 0.1893], ["O", "4b", 0.0144, 0.297, 0.4802], ["O", "4b", 0.1692, 0.1922, 0.1442], ["O", "4b", 0.351, 0.3019, 0.829]], "relaxed_in": "r²SCAN", "starting_structure": "a calculated one from the Materials Project"}, "ground_state": {"method": "r²SCAN", "program": "dft", "energy_above_hull_meV_per_atom": 34, "magnetic_order": "none"}, "notes_on_the_results": {"notes": ["The cheapest pair is Sn2–Ti1 (3.51 Å), whose exchange takes −0.13 eV. Since that is below zero, the crystal is lower with some atoms exchanged than in this order.", "The mean distance to the atoms that were nearest to each site goes from 2.05 to 1.98 Å with Ti on Sn2's site (6 O, which end at 1.87 to 2.06 Å) and from 1.94 to 2.04 Å with Sn on Ti1's site (5 O).", "The crystal's gap in r²SCAN is 2.43 eV, and the swap leaves no level deep in it, and no free electrons or holes.", "A learned potential (PET-OMat) gave DFT its first guesses, and found no other low minimum by pushing the atoms around this pair, leaving aside any in which it goes back. Also relaxed: Sn2–Ti1 (3.65 Å), 0.03 eV higher; Sn1–Ti1 (3.10 Å), 0.20 eV higher; Sn3–Ti3 (3.71 Å), 0.20 eV higher; Sn3–Ti3 (3.62 Å), 0.22 eV higher; Sn3–Ti1 (3.04 Å), 0.23 eV higher; Sn3–Ti2 (3.60 Å), 0.23 eV higher; Sn3–Ti2 (3.62 Å), 0.24 eV higher; Sn1–Ti3 (3.66 Å), 0.24 eV higher; Sn2–Ti2 (3.23 Å), 0.24 eV higher; Sn2–Ti3 (3.09 Å), 0.25 eV higher; Sn1–Ti3 (3.68 Å), 0.26 eV higher; Sn1–Ti2 (3.70 Å), 0.30 eV higher.", "The remaining notes are on the crystal's structure and ground state.", "Another structure of this formula, one from the Materials Project in space group Cmmm, lies 9 meV per atom below the crystal."]}, "run_times": {"this_property": ["The learned potential PET-OMat, relaxations of a supercell with an antisite pair (108 atoms, 13 defect positions): 98 s on 16 vCPUs (AMD EPYC).", "r²SCAN relaxation in a fixed cell, 14 runs (108 atoms, 8 k-points): from 53 s to 1.9 min (both of those: 6 steps) on 16 vCPUs (Intel Xeon), summing to 19 min.", "r²SCAN single point, 29 runs: from 16 s (18 atoms, 108 k-points) to 2.5 min (108 atoms, 8 k-points, spin-polarised) on 16 vCPUs, summing to 48 min.", "r²SCAN single point (18 atoms, 48 k-points): 28 s on 4 vCPUs (Intel Xeon).", "Together these used 18 vCPU-hours.", "Its runs, timed or not, include those on the perfect crystal."]}}